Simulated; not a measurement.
{"formula": "YMgAlSe4", "space_group": "Imma", "property": "point defect", "of": {"defect": "Mg on Al's site"}, "method": {"name": "HSE06 supercell at one k-point, with the atoms held where r²SCAN+rVV10 left them after a search in PBEsol, and corrected for its size", "program": "VASP 6.6.1, with our DFT code for the band gap and the permittivities, and pydefect 0.10.1 for the correction"}, "notes": ["Charges from +3 to −1 were calculated, in a supercell of 56 atoms whose images lie 11.1 Å apart. There, at one mean-value k-point, away from Γ, VASP relaxed 17 defect structures with PBEsol, and then, with r²SCAN+rVV10, the best at each charge that the defect held. A relaxation stops, often at its first step in the second functional, once it is predicted to gain under 4 meV more in the first or 8 meV in the second, and that gain is counted. One that runs out of steps may have up to 50 meV left. The size correction (after Kumagai and Oba) uses a static permittivity of 11.8 to 13.5 by axis."], "caution": "Some of these results are doubtful; see the notes after them.", "structure": {"cell": {"a": 7.867, "b": 7.874, "c": 11.121}, "sites": [["Y", "4c", 0.25, 0.25, 0.25], ["Mg", "4a", 0, 0, 0], ["Al", "4e", 0, 0.25, 0.619], ["Se", "8h", 0, 0.0065, 0.7524], ["Se", "8i", 0.2408, 0.25, 0.9963]], "relaxed_in": "r²SCAN+rVV10", "starting_structure": "a calculated one from the Alexandria database"}, "values": {"host_band_gap_eV": 1.4, "stable_charges": null, "transition_levels": [{"charges": "+2/-1", "above_valence_band_eV": null, "below_conduction_band_eV": null}]}, "ground_state": {"method": "r²SCAN+rVV10", "program": "our DFT code", "energy_above_hull_meV_per_atom": 58, "magnetic_order": "none"}, "notes_on_the_results": {"notes": ["VASP then ran HSE06 on five of the defect's structures and on the perfect cell, with the atoms held. Those are the states that were stable in r²SCAN or might become so, and the hybrid hasn't tested any other charge. The valence-band top is the perfect cell's highest level, moved by r²SCAN's step from its k-point to the true top, and the gap of 1.4 eV is HSE06's by our DFT code.", "The study in r²SCAN has these doubts. The closed shell at a charge of +1 came out unstable beside a stable open one, from whose structure it wasn't started. So a lower form or spin of it may have been missed, and its energy and levels aren't settled. The hybrid ran only on its structures, so a level beside a charge of +1 isn't settled here either.", "As the Fermi level rises through the gap, the defect's charge seems to go from +2 to −1. (+2/−1) isn't settled, and came out 0.10 eV above the valence-band top and 1.30 eV below the conduction-band bottom. It takes more than one electron at once (negative U), and there the charge +1 lies 0.31 eV higher and 0 lies 0.05 eV higher by a hydrogen-like estimate.", "Counting from the valence-band top, the study from r²SCAN+rVV10's energies, in the same gap, has (+2/0) at 0.00 eV; (0/−1) shallow, about 0.054 eV from the valence-band top by a hydrogen-like model. Not all of that study's levels are settled.", "At a charge of −1, it has 4 Se at 2.56 Å, where Al had 4 Se at 2.42 Å. At a charge of +2, with one unpaired electron and 83% of the atoms' spin on two Se, it has 6 Se at 2.56 to 3.01 Å and 1 Al at 3.06 Å, where Al had 4 Se at 2.42 Å (of which 1 Se is now 3.61 Å away), and lies 2.0 Å off the site, and one Se atom has moved 2.1 Å off its site, and two Se have formed a bond of 2.40 Å.", "In HSE06 some of the charge is in a band at a charge of 0, so that state is left out.", "That near the valence-band top, and at so high a charge, (+2/−1) may not lie in the gap at all, given the error of the correction for the cell's size.", "These further numbers aren't settled. A state at a charge of 0 isn't counted, since some of the charge is in a band. If it is counted, then by HSE06's own states, at +3, +2, +1, 0 and −1, (+2/0) lies 0.09 eV above the valence-band top, and (0/−1) lies 0.13 eV above the valence-band top. The energy of so spread a hole depends on the cell. At its one k-point, the perfect crystal's highest filled level lies 0.10 eV below the valence-band top, and the hole gains up to 0.09 eV by exchange with itself.", "At a charge of +2 it has moved so far that it is really an interstitial beside a vacancy. Only the nearest neighbours are listed, so longer bonds may be left out.", "The remaining notes are on the crystal's structure and ground state.", "At its size, the gap in r²SCAN+rVV10 is typically 20 to 40% too narrow, by our tests, and can be under half the real one."], "on_the_method": {"known_error": "This sort of defect wasn't checked systematically, but donors' levels deeper than 0.1 eV were 0.3 eV from measured ones on average, and anion vacancies' 0.5 eV."}}, "run_times": {"this_property": ["Our DFT code, r²SCAN single point, 2 runs (14 atoms): 8 s (3×3×3 k-mesh) and 18 s (5×5×5 k-mesh) on 4 vCPUs (AMD EPYC).", "Our DFT code, r²SCAN single point with band energies (14 atoms, 3×3×3 k-mesh, bands at 47 k-points): 10 s on 16 vCPUs (AMD EPYC).", "Our DFT code, r²SCAN single point with band energies, 2 runs (14 atoms): 11 s (3×3×3 k-mesh, bands at 5 k-points) and 13 s (4×4×4 k-mesh, bands at 4 k-points) on 4 vCPUs.", "Our DFT code, HSE06 single point (14 atoms, 48 k-points): 2.2 min on 16 vCPUs (Intel Xeon).", "Our DFT code, r²SCAN DFPT Γ-point phonons, permittivity and Born charges with their ground state (14 atoms, 72 k-points, further k-points of its own for the field's response): 60 s on 16 vCPUs (AMD EPYC).", "pydefect, finite-size charge corrections, 24 runs: 2 to 4 s each on 4 vCPUs, summing to 54 s.", "Its runs, timed or not, include those on the perfect crystal, and the semilocal search for the defect's structures."]}}